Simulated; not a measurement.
{"formula": "CsH2F3", "space_group": "P2_12_12_1", "property": "large polarons", "method": {"name": "r²SCAN, by Fröhlich's model and Feynman's solution of it, from the band masses, the Born charges and the vibrations at Γ", "program": "dft", "known_error": "In our tests on six simple semiconductors and halides, the electrons' coupling lay within 20% of the value that follows from measurements in five (listed by Devreese, arXiv:cond-mat/0004497) and was half of it in CuCl (whose measured phonon we took from memory), and holes, edges of d or f bands and compounds of Pb, Bi or Po weren't tested."}, "notes": ["Masses are in electron masses, at the polar phonons' energy from each band edge, and α is the Fröhlich coupling. The model leaves out short-range forces, which can trap a carrier whatever its α.", "Here k is in the reciprocal vectors of the cell that is given.", "The remaining notes are on the crystal's structure and ground state.", "The gap of a halide in r²SCAN is typically 25 to 35% too narrow, by our tests."], "caution": "Some of these results are doubtful; see the notes after them.", "structure": {"cell": {"a": 7.399, "b": 9.014, "c": 11.399}, "sites": [["Cs", "4a", 0.0182, 0.1446, 0.3898], ["Cs", "4a", 0.0228, 0.2159, 0.8407], ["H", "4a", 0.0229, 0.235, 0.1158], ["H", "4a", 0.038, 0.4105, 0.5589], ["H", "4a", 0.2034, 0.4795, 0.3811], ["H", "4a", 0.2122, 0.0036, 0.1281], ["F", "4a", 0.0643, 0.8725, 0.8896], ["F", "4a", 0.077, 0.8086, 0.4005], ["F", "4a", 0.1587, 0.1446, 0.1373], ["F", "4a", 0.1724, 0.4624, 0.4972], ["F", "4a", 0.236, 0.0993, 0.6257], ["F", "4a", 0.236, 0.4888, 0.2963]], "relaxed_in": "r²SCAN", "starting_structure": "a calculated one from the Materials Project"}, "values": {"electron_frohlich_coupling": 5.6, "electron_polaron_binding_meV": null, "electron_polaron_mass_m_e": null, "hole_frohlich_coupling": null, "hole_polaron_binding_meV": null, "hole_polaron_mass_m_e": null, "mean_longitudinal_polar_phonon_meV": 37}, "ground_state": {"method": "r²SCAN", "program": "dft", "energy_above_hull_meV_per_atom": 0, "magnetic_order": "none"}, "notes_on_the_results": {"notes": ["ε∞ is 1.93 and ε₀ is 5.70, and 1/ε∞ − 1/ε₀, as a mean over directions, is 0.343. The longitudinal polar modes that screen most lie between 12 and 294 meV. One mean stands for them only roughly.", "Electrons, at Γ: the conductivity mass is 0.51, and α uses ⟨√m⟩² = 0.51. Summed over the polar modes, α is 5.60, and with a mean phonon of 37 meV the length √(ħ/2mω) is 14.2 Å. The polaron is bound by 227 meV, and its mass is 2.7. The polaron's binding and mass count as no value, since so strongly coupled a carrier may well trap itself and hop, which a large polaron's model doesn't describe.", "Holes, at a point near k = (0.25, 0, 0): the conductivity mass is 13, and α uses ⟨√m⟩² = 18. Summed over the polar modes, α is 33.26, and with a mean phonon of 37 meV the length √(ħ/2mω) is 2.4 Å. The polaron is bound by 4430 meV, and its mass is 280000. The polaron's binding and mass are unsure, since so strongly coupled a carrier may well trap itself and hop, which a large polaron's model doesn't describe. None of these numbers for the holes counts as a value, since in r²SCAN another valley at the zone-boundary point k = (0.5, 0, 0.5), or a flat stretch of the band, lies within 0.05 eV of their edge, and the model leaves that out.", "The lowest vibration at Γ, at 21 cm⁻¹, is too near zero to tell whether the crystal would distort."]}, "run_times": {"this_property": ["r²SCAN DFPT Γ-point phonons, permittivity and Born charges with their ground state (48 atoms, 18 k-points): 54 min on 16 vCPUs (Intel Xeon).", "r²SCAN single point with band energies, 4 runs (48 atoms, 18 k-points): from 9 s (bands at 4 k-points) to 2.1 min (bands at 98 k-points) on 16 vCPUs, summing to 3.2 min.", "Together these used 15 vCPU-hours."]}}